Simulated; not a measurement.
{"material": "LaHg3", "space_group": "P6_3/mmc (194)", "method": "Plane-wave PAW DFT in our DFT code, on a perfect, fully ordered crystal, which may really be disordered, or stable only at another pressure or temperature. The main method, r²SCAN, relaxed it at 0 K within its space group, and searched its primitive cell for a lower electronic or magnetic state. Its Fermi surface is in r²SCAN, PBEsol, LAK (the meta-GGA of Lebeda, Aschebrock and Kümmel), HSE06 and r²SCAN with spin–orbit coupling, all from that structure and any moments, with no further search. Spin–orbit coupling is left out unless it's named. The interpolated bands were cut into sheets at a row of energies, for a thermal mean at 295 K, and Chambers's formula was summed over the electrons' semiclassical orbits on them, without magnetic breakdown. Except in any section on phonons, the scattering isn't calculated. Every state is assumed to have either the same mean free path λ or the same relaxation time, whose size then cancels from the weak-field Hall coefficient. In r²SCAN, PBEsol, LAK, HSE06 and r²SCAN with spin–orbit coupling the sheets are the program's coarser ones, since the run with the usual ones failed. The Hall tensors for assumed scattering in r²SCAN, PBEsol, LAK, HSE06 and r²SCAN with spin–orbit coupling, at 295 K, and any bands' parts of them, come instead from further runs, in which our own code summed the weak-field limit of Chambers's formula over the sheets' triangles, with no orbits. Those sheets were cut at the usual accuracy, though in PBEsol, LAK and HSE06 without the program's optional refinement.", "definitions": "The Hall tensor R is that of E = (R B) × J, and is negative for electrons. Its mean is a third of its trace. The Hall density is 1/|eR|, from that mean, and counts the carriers only for a single round pocket. ρλ is the resistivity times an equal path, and its mean is that of the mean conductivity. The Hall mobility is the size of the mean R over the mean resistivity, so in an anisotropic metal it mixes directions. It's left out where the anisotropy is extreme, or puts it above the mobility for every choice of axes. The ballistic conductance is per area of the named plane. x lies along a, y in the plane of a and b, and z at right angles to both.", "tests": "Our tests, as shares of a Hall tensor's largest component (or of 0.5e-10 m³/C, if that is more), for assumed scattering: in the main method, finer meshes and sheets moved about 4,000 metals' tensors at 0 K by a median 0.3%, about one in 100 by over 10%, and the worst by 56%. Our own sum over the triangles stands in for the orbits where the usual sheets failed, where ρλ differs over tenfold between directions, or where the tensors at 0 and 295 K lie very far apart. In PBEsol, VASP with BoltzTraP2 repeated 131 cells of up to 8 atoms within a median 2.5% for equal paths and 5% for equal times, though a tenth were over about 20% off, and the worst 73%. The finer settings moved the mean transverse magnetoresistance at 100 T nm by a median 0.3% of itself and up to 20%, where it's over 0.001%. HSE06's k-mesh is twice as coarse as the others', and neither it nor the phonons' meshes were tested.", "lab_check": "Our Hall coefficients missed their lab check, which was fixed beforehand for equal paths. In 15 nonmagnetic compounds at room temperature, two of them silicides and none an aluminide, the main method's differed from the measured ones by a median 59%, with one sign wrong, and 5 of 14 elements' signs were wrong too. For equal times the compounds' differed by 57%, with no sign wrong. With the phonons' own scattering they differed by 39%, with no sign wrong, in the 14 that gave a value. Most of the measurements are of films or were read off figures, and three doubtful ones were left out. Other studies of three of our worst misses, which we looked for only afterwards, differ from those used by up to tenfold and lie nearer to ours, so these figures may overstate our errors up to twofold.", "series": ["Crystals in P6_3/mmc with 6 Hg and 2 X in the primitive cell: Hall coefficients"], "doubts": ["Some of these results are doubtful; see the notes after them."], "with_the_phonons'_scattering": "Its phonons weren't calculated, so its stability is unchecked too.", "Hall_coefficient_at_295_K_for_assumed_scattering_1e-10_m3_C": {"r²SCAN": {"equal_mean_free_paths": {"field along a": -0.476, "field along c": 1.53, "mean": 0.192}, "equal_relaxation_times": {"field along a": -1.65, "field along c": -0.903, "mean": -1.4}}, "PBEsol": {"equal_mean_free_paths": {"field along a": -0.514, "field along c": 1.75, "mean": 0.239}, "equal_relaxation_times": {"field along a": -1.66, "field along c": -0.879, "mean": -1.4}}, "LAK": {"equal_mean_free_paths": {"field along a": 0.168, "field along c": 1.2, "mean": 0.512}, "equal_relaxation_times": {"field along a": -1.21, "field along c": -1.02, "mean": -1.15}}, "HSE06": {"equal_mean_free_paths": {"field along a": -0.95, "field along c": 2.77, "mean": 0.291}, "equal_relaxation_times": {"field along a": -2.6, "field along c": -0.784, "mean": -1.99}}, "r²SCAN with spin–orbit coupling": {"equal_mean_free_paths": {"field along a": -1.52, "field along c": 1.3, "mean": -0.579}, "equal_relaxation_times": {"field along a": -2.58, "field along c": -2.99, "mean": -2.72}}}, "its_mean_for_equal_paths": {"sign": "The methods disagree on its sign.", "range_across_methods_1e-10_m3_C": 1.09, "as_percent_of_their_mean_size": 300.0, "equal_times_give_the_opposite_sign_in": ["r²SCAN", "PBEsol", "LAK", "HSE06"]}, "from_that_mean": {"r²SCAN with spin–orbit coupling": {"sign": "as of electrons", "Hall_density_1e22_per_cm3": 10.8, "Hall_density_per_atom": 2.8, "Hall_mobility_for_each_nm_of_path_cm2_V_s": 0.351}}, "by_band_in_r²SCAN_for_equal_paths": {"about": "The bands near the Fermi level, upwards in energy, but for those with next to no part. Two that a screw axis sticks together on a face of the zone count as one.", "bands": [{"percent_of_the_conductivity": 0.1, "part_of_the_mean_Hall_coefficient_1e-10_m3_C": 0.055}, {"percent_of_the_conductivity": 88.3, "part_of_the_mean_Hall_coefficient_1e-10_m3_C": 1.45}, {"percent_of_the_conductivity": 11.6, "part_of_the_mean_Hall_coefficient_1e-10_m3_C": -1.31}]}, "magnetoresistance": {"about": "The rise of the resistivity in a field, in % and to no finer than 0.001, for equal paths. It depends only on the field times the path. A mean is over fields and currents along x, y and z. These values have no lab check.", "transverse_mean": {"r²SCAN": {"100 T nm": 3.5, "1000 T nm": 79.0}, "PBEsol": {"100 T nm": 3.5, "1000 T nm": 79.0}, "LAK": {"100 T nm": 3.5, "1000 T nm": 80.0}, "HSE06": {"100 T nm": 2.8, "1000 T nm": 73.0}, "r²SCAN with spin–orbit coupling": {"100 T nm": 3.1, "1000 T nm": 76.0}}, "longitudinal_mean": {"r²SCAN": {"100 T nm": 1.8, "1000 T nm": 27.0}, "PBEsol": {"100 T nm": 1.9, "1000 T nm": 28.0}, "LAK": {"100 T nm": 1.9, "1000 T nm": 29.0}, "HSE06": {"100 T nm": 1.5, "1000 T nm": 26.0}, "r²SCAN with spin–orbit coupling": {"100 T nm": 1.3, "1000 T nm": 23.0}}, "in_r²SCAN_at_100_T_nm": {"field along x": {"current along x": 1.9, "current along y": 3.5, "current along z": 3.1}, "field along y": {"current along x": 3.5, "current along y": 1.9, "current along z": 3.1}, "field along z": {"current along x": 3.9, "current along y": 3.9, "current along z": 1.6}}}, "Fermi_surface": {"r²SCAN": {"rho_lambda_1e-16_ohm_m2": {"along a": 15.3, "along c": 15.5, "mean": 15.4}, "mean_speed_1e5_m_s": 5.37, "ballistic_conductance_1e15_S_m2": {"(0001)": 0.487, "(10-10)": 0.489, "(11-20)": 0.498, "(10-11)": 0.485}}, "PBEsol": {"rho_lambda_1e-16_ohm_m2": {"along a": 15.1, "along c": 15.6, "mean": 15.2}, "mean_speed_1e5_m_s": 5.1, "ballistic_conductance_1e15_S_m2": {"(0001)": 0.49, "(10-10)": 0.495, "(11-20)": 0.504, "(10-11)": 0.488}}, "LAK": {"rho_lambda_1e-16_ohm_m2": {"along a": 15.6, "along c": 15.4, "mean": 15.6}, "mean_speed_1e5_m_s": 5.22, "ballistic_conductance_1e15_S_m2": {"(0001)": 0.49, "(10-10)": 0.482, "(11-20)": 0.489, "(10-11)": 0.48}}, "HSE06": {"rho_lambda_1e-16_ohm_m2": {"along a": 16.7, "along c": 15.8, "mean": 16.4}, "mean_speed_1e5_m_s": 6.33, "ballistic_conductance_1e15_S_m2": {"(0001)": 0.467, "(10-10)": 0.45, "(11-20)": 0.459, "(10-11)": 0.461}}, "r²SCAN with spin–orbit coupling": {"rho_lambda_1e-16_ohm_m2": {"along a": 16.5, "along c": 16.5, "mean": 16.5}, "mean_speed_1e5_m_s": 4.82, "ballistic_conductance_1e15_S_m2": {"(0001)": 0.452, "(10-10)": 0.45, "(11-20)": 0.462, "(10-11)": 0.457}}}, "at_0_K": {"Hall_coefficient_1e-10_m3_C": {"r²SCAN": {"equal_mean_free_paths": {"field along a": -0.097, "field along c": 1.92, "mean": 0.574}, "equal_relaxation_times": {"field along a": -1.34, "field along c": -0.647, "mean": -1.11}}}, "largest_change_of_a_component_with_finer_meshes_and_sheets_in_r²SCAN": {"equal_mean_free_paths": {"1e-10_m3_C": 0.013, "percent_of_the_largest_component": 0.7}, "equal_relaxation_times": {"1e-10_m3_C": 0.008, "percent_of_the_largest_component": 0.6}}}, "second_code": {"method": "VASP 6.6.1's PBEsol bands on the same structure, interpolated by BoltzTraP2 and summed at 295 K by our own code. That interpolation converges slowly where bands cross, so its values on a coarser mesh are given too.", "Hall_coefficient_1e-10_m3_C_from_1824_distinct_k_points": {"equal_mean_free_paths": {"field along a": -0.299, "field along c": 1.93, "mean": 0.443}, "equal_relaxation_times": {"field along a": -1.55, "field along c": -0.899, "mean": -1.33}}, "Hall_coefficient_1e-10_m3_C_from_784_distinct_k_points": {"equal_mean_free_paths": {"field along a": -0.596, "field along c": 2.4, "mean": 0.404}, "equal_relaxation_times": {"field along a": -1.66, "field along c": -0.411, "mean": -1.24}}, "largest_difference_from_dft's_PBEsol_as_percent_of_its_largest_component": {"equal_mean_free_paths": 12.0, "equal_relaxation_times": 6.2}}, "copper_calculated_likewise": {"Hall_coefficient_at_295_K_1e-10_m3_C": {"with_the_phonons'_scattering": {"r²SCAN": -0.399, "PBEsol": -0.389, "RPBE": -0.477}, "equal_mean_free_paths": {"r²SCAN": -0.357, "PBEsol": -0.358, "LAK": -0.35, "HSE06": -0.375}, "equal_relaxation_times": {"r²SCAN": -0.452, "PBEsol": -0.453, "LAK": -0.444, "HSE06": -0.472}}, "transverse_magnetoresistance_at_100_T_nm_percent": {"r²SCAN": 0.027, "PBEsol": 0.027, "LAK": 0.027, "HSE06": 0.028}}, "structure_in_r²SCAN": {"conventional_cell": {"lengths_A": [6.9038, 6.9038, 5.034], "angles_deg": [90.0, 90.0, 120.0]}, "primitive_vectors_A": [[6.9038, 0.0, 0.0], [-3.4519, 5.9789, 0.0], [0.0, 0.0, 5.034]], "fractional_sites": [["La", 0.3333, 0.6667, 0.25], ["La", 0.6667, 0.3333, 0.75], ["Hg", 0.8403, 0.6806, 0.25], ["Hg", 0.3194, 0.1597, 0.25], ["Hg", 0.8403, 0.1597, 0.25], ["Hg", 0.1597, 0.3194, 0.75], ["Hg", 0.6806, 0.8403, 0.75], ["Hg", 0.1597, 0.8403, 0.75]]}, "notes_on_the_results": {"doubts": ["In HSE06 the program warned of a possible lower state, with a gap or unpaired spins, though true metals can get that warning too. None was searched for.", "The mean Hall coefficient's sign depends on the scattering: r²SCAN's for equal paths is the opposite of that for equal times, and so may be wrong.", "In r²SCAN its bands' parts of the mean Hall coefficient for equal paths nearly cancel, so unequal scattering could change even its sign.", "In r²SCAN with spin–orbit coupling the Hall tensor's terms change sharply with energy, which our row of energies may not resolve, so at 295 K it may be 10% off or more."]}, "run_times": ["r²SCAN relaxation of the crystal, with a search for lower electronic states, in our DFT code (8 atoms): 100 s on 32 vCPUs (Intel Xeon).", "r²SCAN Fermi sheets at 295 K, with their orbits in a magnetic field, in our DFT code, in which at least one calculation stopped for want of memory: 66 s on 16 vCPUs (Intel Xeon).", "r²SCAN Fermi sheets at 295 K, with their orbits in a magnetic field, in our DFT code (8 atoms): 160 s on 16 vCPUs (Intel Xeon).", "r²SCAN Fermi sheets at 0 K, with their orbits in a magnetic field, in our DFT code, 2 runs (8 atoms): 33 to 171 s each on 16 vCPUs (AMD EPYC, Intel Xeon).", "PBEsol Fermi sheets at 295 K, with their orbits in a magnetic field, in our DFT code, in which at least one calculation stopped for want of memory: 64 s on 16 vCPUs (Intel Xeon).", "PBEsol Fermi sheets at 295 K, with their orbits in a magnetic field, in our DFT code (8 atoms): 53 s on 16 vCPUs (AMD EPYC).", "LAK Fermi sheets at 295 K, with their orbits in a magnetic field, in our DFT code, in which at least one calculation stopped for want of memory: 169 s on 16 vCPUs (Intel Xeon).", "LAK Fermi sheets at 295 K, with their orbits in a magnetic field, in our DFT code (8 atoms): 68 s on 16 vCPUs (Intel Xeon).", "HSE06 Fermi sheets at 295 K, with their orbits in a magnetic field, in our DFT code, in which at least one calculation stopped for want of memory: 261 s on 16 vCPUs (Intel Xeon).", "HSE06 Fermi sheets at 295 K, with their orbits in a magnetic field, in our DFT code (8 atoms): 58 s on 16 vCPUs (AMD EPYC).", "r²SCAN with spin–orbit coupling Fermi sheets at 295 K, with their orbits in a magnetic field, in our DFT code, in which at least one calculation stopped for want of memory: 159 s on 16 vCPUs (AMD EPYC).", "r²SCAN with spin–orbit coupling Fermi sheets at 295 K, with their orbits in a magnetic field, in our DFT code (8 atoms): 58 s on 16 vCPUs (AMD EPYC).", "r²SCAN Fermi sheets at 295 K, for the sum over their triangles, in our DFT code (8 atoms): 266 s on 16 vCPUs (AMD EPYC).", "PBEsol Fermi sheets at 295 K, for the sum over their triangles, in our DFT code (8 atoms): 38 s on 16 vCPUs (AMD EPYC).", "LAK Fermi sheets at 295 K, for the sum over their triangles, in our DFT code (8 atoms): 132 s on 16 vCPUs (Intel Xeon).", "HSE06 Fermi sheets at 295 K, for the sum over their triangles, in our DFT code (8 atoms): 48 s on 16 vCPUs (AMD EPYC).", "r²SCAN with spin–orbit coupling Fermi sheets at 295 K, for the sum over their triangles, in our DFT code, 2 runs (8 atoms): 85 to 888 s each on 16 vCPUs (AMD EPYC, Intel Xeon)."]}